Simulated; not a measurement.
{"formula": "FeRh3Ga2", "space_group": "P4/mmm", "property": "magnetic ground state among collinear orders", "method": {"name": "r²SCAN", "program": "dft", "known_error": "On metals of V to Ni other than oxides and halides in our tests, it told rightly whether a magnet has a net moment or is an antiferromagnet in 82 of 96, made strong magnets' net moments 14% too large on average, and gave moments to 13 of 22 that have no magnetic order. Its competing phases and elements may have used any of our builds. Put on one zero, their energies agreed within 0.13 meV per atom in nine of ten, but about one magnetic run in fifty ended in another state."}, "notes": ["The moments are spins alone, and a site's is that within a sphere whose radius is about 0.4 of its atom's shortest bond.", "A label such as Rh1 counts that element's sites, in the structure's order.", "Moments that are too large can reverse the polarisation's sign, as they do in iron.", "r²SCAN puts the magnetic metals Cr, Fe and Co too low in energy beside many of their compounds, so one that has been made can seem unstable, most of all where that element is among its competing phases.", "In our tests r²SCAN made most magnetic metals' net moments too large, a few by over half. A weak moment can be several times too large, and even a large one may not be real."], "caution": "Some of these results are doubtful; see the notes after them.", "values": {"magnetic_order": "ferromagnetic", "kind_of_order_is_decided_in_this_method": true, "net_moment_μB_per_formula_unit": 4.33, "magnetisation_T": 0.63, "site_moments_μB": {"Fe": 3.41, "Rh1": -0.04, "Rh2": 0.54}, "spin_polarisation_at_fermi_level_percent": -48, "list_of_orders": [{"order": "parallel spins", "energy_meV_per_magnetic_atom": 0}, {"order": "spins opposed in none of the Fe–Fe pairs at 3.00 Å and all at 8.98 Å", "energy_meV_per_magnetic_atom": 12.1}, {"order": "spins opposed in all of the Fe–Fe pairs at 3.00 Å and none at 8.98 Å", "energy_meV_per_magnetic_atom": 97}, {"order": "spins opposed in 1/4 of the Fe–Fe pairs at 3.00 Å and none at 8.98 Å", "energy_meV_per_magnetic_atom": 98}]}, "structure": {"cell": {"a": 2.999, "c": 8.977}, "sites": [["Fe", "1a", 0, 0, 0], ["Rh", "1d", 0.5, 0.5, 0.5], ["Rh", "2h", 0.5, 0.5, 0.1681], ["Ga", "2g", 0, 0, 0.3312]], "relaxed_in": "r²SCAN", "starting_structure": "a calculated one from the Alexandria database"}, "ground_state": {"method": "r²SCAN", "program": "dft", "energy_above_hull_meV_per_atom": 27}, "notes_on_the_results": {"notes": ["By their coarse meshes of k-points, the list's energies can be several meV off.", "The polarisation is averaged over about 0.1 eV, and is negative since it favours the minority spin.", "Another structure of this formula, one built by analogy with a form of TmRh₃Ga₂, in space group P-3m1, lies 26 meV per atom below the crystal.", "This is the lowest state found from ten collinear starts. The list's distances and energies, per Fe, are from rougher runs with fewer k-points, on the structure relaxed from parallel spins. With the two compared states relaxed and with the full k-points, the best other state lies 8.7 meV per Fe higher. The list leaves out further states, from +98 up."]}}